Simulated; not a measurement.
{"material": "amorphous Zr₇₆Ba₁₇Ti₇ oxide", "nominal_atomic_percent": {"Ba": 6.01, "O": 64.66, "Ti": 2.47, "Zr": 26.86}, "how_its_cells_were_made": "The learned potential PET-MAD-S 1.6 cooled 6 melts of about 100 atoms (starting temperature 3800 to 4200 K) at 83 to 92 K/ps, with its pressure corrected to DFT's, to 45% of their starting temperature, and then to 300 K in a few ps. VASP, in r²SCAN+rVV10 without spin, then relaxed each glass's atoms and volume at 0 K. Springs kept the hot anions from pairing. So fast a quench leaves more disorder than a real glass has, and the composition may really crystallise or unmix.", "cells": 6, "density": {"method": "The volume that VASP's r²SCAN+rVV10 gave after the learned potential's quench.", "known_error": "It was 4% from the measured density (root mean square) in 45 oxide glasses and dense films.", "g_per_cm3": 5.36}, "thermal_conductivity": {"method": "Calculated by the harmonic theory of Allen and Feldman, in r²SCAN+rVV10 without spin, by our plane-wave PAW DFT code. That relaxed each cell's atoms again at its volume, to 0.003 eV/Å, and found its force constants by perturbation theory, at 500 eV and Γ. They were interpolated to 4×4×4 wavevectors, with the long-ranged forces of the Born charges. A mode's diffusivity sums its couplings to the others by the heat flux, and we gave that sum's delta function a Gaussian's standard deviation of 1.1 meV, which is four spacings of the lower half of the modes. The modes have Bose–Einstein statistics, and the structure is frozen at every temperature. Anharmonicity, the long free paths of sound waves, any electrons' heat and a film's interfaces are left out.", "known_error": "It usually reads low, and it failed its check on films. For about 55 bulk oxide glasses at room temperature, it gave a median 0.8 of the measured value, and 0.65 to 1.1 for eight in ten. About a quarter of those were measured as diffusivities, which we multiplied by our own heat capacities. For 19 oxide and nitride films the median was 0.8 too, but that range was 0.5 to 1.6, and it predicted the changes between one laboratory's films no better than assuming none. In–Zn and In–Ga–Zn oxides read 0.45 to 0.75, and no oxide of Hf or Zr could be checked. Other temperatures are nearly unchecked, and the cold values can be much lower still, as Si₃N₄'s was at 100 K.", "numerical_tests": "In tests on three to fourteen oxide cells each, other k-points, a higher cutoff or HSE06 moved the value at 300 K by under 2%. Twice the atoms moved Al₂O₃'s by 2%, and SiO₂'s by −1 ± 8%. VASP's force constants, with our own sum, agreed within 3% in two cells.", "at_300_k_w_per_m_k": 0.845, "its_standard_error_over_the_cells": 0.01, "by_cell_at_300_k_w_per_m_k": {"1": 0.803, "2": 0.863, "3": 0.85, "4": 0.813, "5": 0.866, "6": 0.873}, "thermal_diffusivity_at_300_k_mm2_per_s": 0.361, "by_temperature_w_per_m_k": {"100 K": 0.416, "150 K": 0.583, "200 K": 0.703, "250 K": 0.786, "300 K": 0.845, "400 K": 0.916, "500 K": 0.955, "600 K": 0.978}}, "minimum_thermal_conductivity": {"method": "Cahill and Pohl's formula, for comparison, with the speeds of sound from Voigt's averages of VASP's r²SCAN+rVV10 elastic constants. For those a learned potential proposed how the ions follow a strain.", "known_error": "For about 75 oxides and nitrides, the value at 300 K was a median 1.0 times the measured one, and 0.7 to 1.6 for eight in ten. Such cells' Young's moduli average about a fifth under the measured ones, so the speeds are probably a tenth low.", "longitudinal_and_transverse_speeds_km_per_s": [5.4, 2.83], "at_300_k_w_per_m_k": 0.95, "at_high_temperature_w_per_m_k": 1.1}, "thermodynamics": {"method": "Our harmonic sums over the same r²SCAN+rVV10 modes of our DFT code, at constant volume.", "known_error": "They weren't checked against measurements. They leave out anharmonicity, expansion, the glass transition and the configurational entropy.", "heat_capacity_j_per_g_k": {"100 K": 0.181, "150 K": 0.275, "200 K": 0.346, "250 K": 0.398, "300 K": 0.436, "400 K": 0.482, "500 K": 0.508, "600 K": 0.524}, "vibrational_entropy_at_300_k_j_per_k_and_mole_of_atoms": 20.5, "zero_point_energy_mev_per_atom": 65.0}, "vibrations": {"method": "Our sums over the same harmonic r²SCAN+rVV10 modes and Allen–Feldman diffusivities of our DFT code, with the cells pooled. A participation ratio is 1 where all atoms share a mode's energy equally.", "known_error": "They weren't checked against measurements. In four cells of various glasses, VASP's wavenumbers agreed within about 5 cm⁻¹ (root mean square). So small a cell describes the lowest band poorly, and overstates a localised mode's participation ratio.", "columns": ["per cent of the modes", "their mean diffusivity in mm²/s", "per cent of the conductivity at 300 K", "their mean participation ratio at Γ", "per cent of the infrared intensity at Γ, by the Born charges of every cell"], "by_wavenumber_per_cm": {"0 to 50": [1.8, 0.842, 5.3, 0.1, 0.2], "50 to 100": [7.7, 0.486, 13.1, 0.18, 1.0], "100 to 150": [9.3, 0.438, 14.1, 0.3, 2.2], "150 to 200": [9.0, 0.401, 12.2, 0.38, 4.3], "200 to 250": [9.1, 0.357, 10.6, 0.41, 6.5], "250 to 300": [8.6, 0.331, 8.9, 0.42, 10.5], "300 to 350": [8.0, 0.314, 7.4, 0.42, 13.9], "350 to 400": [7.6, 0.31, 6.5, 0.39, 13.8], "400 to 450": [7.6, 0.305, 5.9, 0.37, 12.8], "450 to 500": [7.2, 0.285, 4.8, 0.34, 11.9], "500 to 550": [6.5, 0.271, 3.8, 0.31, 8.3], "550 to 600": [5.3, 0.255, 2.7, 0.28, 6.2], "600 to 650": [2.8, 0.248, 1.2, 0.26, 3.2], "650 to 700": [3.3, 0.287, 1.5, 0.25, 1.6], "700 to 750": [3.4, 0.263, 1.3, 0.22, 1.9], "750 to 800": [2.0, 0.171, 0.4, 0.14, 1.1], "800 to 850": [0.8, 0.075, 0.1, 0.06, 0.4], "850 to 900": [0.1, 0.08, 0.0, 0.02, 0.2]}}, "dielectric_response": {"method": "Perturbation theory in r²SCAN+rVV10 by our DFT code, on a shifted 2×2×2 mesh, with the ions' part from the harmonic modes at Γ. One soft mode can dominate that part in a cell, so these are medians over every cell.", "known_error": "These weren't themselves checked against measurements. In 356 oxide cells both constants were a median 2% above those of a method in VASP, whose static constant erred by about 25% against measured oxides. That one was 1.6 to 1.8 times too high for five of nine films with much La or Zr, and only 0.4 to 0.6 of the four highest measured constants, those of Nb₂O₅, SrTa₂O₆, LaLuO₃ and a bismuth borate.", "electronic_dielectric_constant": 4.4, "static_dielectric_constant": 22.6, "mean_born_charges_e": {"Ba": 2.88, "O": -2.53, "Ti": 4.45, "Zr": 5.02}}, "run_times": ["r²SCAN+rVV10 relaxation, perturbation theory with a field and Allen–Feldman sums in our DFT code, 6 runs (99 to 102 atoms): 526 to 696 s each on 16 vCPUs (AMD EPYC)."]}